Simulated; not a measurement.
{"formula": "CeFeF6", "space_group": "Fm-3m", "property": "magnetic ground state among collinear orders", "method": {"name": "r²SCAN+U (U = 1 eV on Ce and 2.5 eV on Fe)", "program": "dft", "known_error": "On oxides and halides with a U in our tests, it told rightly whether a magnet has a net moment or is an antiferromagnet in 158 of 184, missed measured ordered moments by 0.3 μB on average, and gave an order to 10 of 11 that really have none."}, "notes": ["The moments are spins alone, and a site's is that within a sphere whose radius is about 0.4 of its atom's shortest bond.", "In our tests on five chlorides and bromides, the gap in r²SCAN with a U was up to 1.5 eV too narrow. We have tested no fluoride, whose gap may be several eV too narrow."], "caution": "Some of these results are doubtful; see the notes after them.", "values": {"magnetic_order": "ferromagnetic", "kind_of_order_is_decided_in_this_method": true, "net_moment_μB_per_formula_unit": 6.0, "magnetisation_T": 0.46, "site_moments_μB": {"Ce": 0.96, "Fe": 4.12, "F": 0.08}, "list_of_orders": [{"order": "parallel spins", "energy_meV_per_magnetic_atom": 0}, {"order": "spins opposed in 1/3 of the Fe–Fe pairs at 6.00 Å and 1/6 of the Ce–Fe pairs at 4.24 Å", "energy_meV_per_magnetic_atom": 0.8}, {"order": "spins opposed in 2/3 of the Fe–Fe pairs at 6.00 Å and 1/3 of the Ce–Fe pairs at 4.24 Å", "energy_meV_per_magnetic_atom": 2.5}, {"order": "Ce opposed to Fe (spins opposed in none of the Fe–Fe pairs at 6.00 Å and all of the Ce–Fe pairs at 4.24 Å)", "energy_meV_per_magnetic_atom": 9.0}]}, "structure": {"cell": {"a": 8.486}, "sites": [["Ce", "4a", 0, 0, 0], ["Fe", "4b", 0.5, 0.5, 0.5], ["F", "24e", 0.2717, 0, 0]], "relaxed_in": "r²SCAN+U (U = 1 eV on Ce and 2.5 eV on Fe)", "starting_structure": "a calculated one from the Alexandria database"}, "ground_state": {"method": "r²SCAN+U", "program": "dft", "energy_above_hull_meV_per_atom": 80}, "notes_on_the_results": {"notes": ["By their coarse meshes of k-points, the list's energies can be several meV off.", "This is the lowest state found from seven collinear starts. The list's distances and energies, per Ce or Fe atom, are from rougher runs with fewer k-points, on the structure relaxed from parallel spins. With the full k-points, and relaxed only where that promised a gain, the best other state of short period (spins opposed in 2/3 of the Fe–Fe pairs at 6.00 Å and 1/3 of Ce–Fe at 4.24 Å) lies 2.8 meV per Ce or Fe atom higher. An order that turns over less often, as with two layers up and two down, or unevenly, as with one spin in four, lies closer to parallel spins, at +1.1 meV per Ce or Fe atom with the full k-points, but isn't counted as the best other state. The list leaves out further states, from +3.5 up.", "The electrons with a U may settle in several states, and this is the lowest that a search found in this cell. The moment on Ce is the spin alone, without the orbital moment, which opposes the spin and is usually larger. A run that starts from free atoms' orbitals, with high parallel spins, ends instead in a metal. That lies 30 meV per atom above the lowest state that a search of the orbitals finds, with both on a starting guess that a learned potential had relaxed and DFT hadn't."]}}